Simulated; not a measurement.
{"fragment": "Al(CH3)2", "formula": "AlC2H6", "face": "γ-TiAl(110)", "about": "Part of a network of reactions for the thermal atomic layer deposition of TiAl on itself. The slab was cut from the crystal at rev-vdW-DF2's lattice (a = 2.808, c = 4.064 Å), and is 8.4 Å thick, with its lowest 57% of atoms held and Al outermost. Its indices are those of the usual four-atom cell, whose a is √2 times that one. In rev-vdW-DF2 it had the lowest surface energy, by only 1 to 3%, of 8 endings of 5 low-index faces that aren't polar, each in its smallest cell, at chemical potentials midway between those of the film's equilibria with its two neighbouring solids. In rev-vdW-DF2's tests of this slab with Cl, CO and an adatom, a finer k-mesh than the energies' moved an energy of adsorption by up to 0.02 eV (1.3%), a wider cell (where the site was the same) by 0.02 eV (1.4%), and more held layers by 0.09 eV (6.0%), where the percentages are of those energies' mean size. The film is taken to be this form of the crystal, though it may grow in another, or be amorphous. The clean slab has no moment in rev-vdW-DF2, but r²SCAN+rVV10 has a magnetic state that is 5 meV an atom lower, which isn't used.", "method": "Plane-wave PAW DFT. rev-vdW-DF2 made the structures and vibrations, from starts that learned potentials proposed, and r²SCAN+rVV10, optB88-vdW and RPBE are single points on those structures. optB88-vdW is close kin to rev-vdW-DF2, so their agreement shows little, and RPBE has no dispersion, so it binds large fragments too weakly. A star marks what is adsorbed. Each fragment is alone in its cell on a clean face, where a film that grows is crowded and rough. Energies are electronic, with no zero-point energy unless they say so. The slab is Al48Ti36, with its lowest 48 atoms held, in a cell of 1.37 nm² by 25 Å, with a dipole correction. Its k-mesh is 2×2 shifted for structures and 3×3 for energies, which are extrapolated from a Gaussian smearing of 0.2 eV. Each energy had a search for lower electronic states. rev-vdW-DF2's also tested for a magnet, and the other methods have spin only where it found one. Free molecules and solids were relaxed in rev-vdW-DF2 too, in cells and meshes of their own, and each method has one cutoff for them and the slab. Atoms count as bonded within 1.22 times the sum of their covalent radii plus 0.1 Å, and hollows of different stacking aren't told apart. Wavenumbers are with the slab held still, so by the reduced mass the stretch of a bond to one of its atoms is too low, by up to about half where that atom is much the lighter.", "search": "The learned potential PET-MAD relaxed 48 starts, which were made by docking it at random sites. It then tried 32 changes to the lowest. Another learned potential relaxed 96 more starts. DFT relaxed 7 of the proposed structures.", "known_errors": ["Against 9 binding energies of H, O and small molecules on Ru, Rh and Ir, derived from measurements, the mean absolute error was 0.33 eV (29% of the mean size) in rev-vdW-DF2, 0.49 (43%) in r²SCAN+rVV10, 0.33 (29%) in optB88-vdW and 0.29 (25%) in RPBE. In rev-vdW-DF2, all of them were too strong. RPBE's error is mostly that of NH₃ and two alkanes, which it binds too weakly or not at all. In rev-vdW-DF2, 7 differences between them of over 0.2 eV (0.61 on average) were 25% off, and 100% had the right sign. So rev-vdW-DF2 missed our pass mark (0.2 eV and 25%, with differences under 50% off and 85% right in sign). Trends between faces are barely tested. No measured case had a halogen, a precursor or a large ligand, or was on Mo or a compound.", "In all 26 whole reactions that were checked against tabulated enthalpies (of metal halides, carbonyls and RuO₄), all four methods put the way from the gaseous precursor to the film too far uphill, by a mean 1.6 to 1.9 eV a molecule (47% to 57% of the mean size). Their spread doesn't show this error, and how it's shared among the steps is unknown.", "A random 75 early fragments were searched again, about three times as hard and from another seed. In rev-vdW-DF2 that found a state over 0.1 eV lower (3% of a mean formation energy) in 6 of them, by at most 0.8 eV. The larger ones among them had had about 50 to 65 starts on PET-MAD, where later ones have 112."], "formation_energy_eV": {"reaction": "Al(solid) + 2 CH4(g) → Al(CH3)2* + H2(g)", "rev-vdW-DF2": 0.55, "r²SCAN+rVV10": 0.59, "optB88-vdW": 0.42, "RPBE": 1.12, "range": "0.70 eV, 104% of their mean size (0.17 eV without RPBE)", "signs": "agree"}, "in_rev-vdW-DF2": {"bonded": "Al to 4 Al and 1 Ti", "bonds_to_the_slab_Å": {"Al1–Ti(s)": [2.89], "Al1–Al(s)": [2.98, 2.98, 2.98, 2.98]}, "own_bonds_Å": {"Al1–C2": 2.0, "C2–H3": 1.1, "C2–H4": 1.1, "C2–H5": 1.1, "Al1–C6": 2.0, "C6–H7": 1.1, "C6–H8": 1.1, "C6–H9": 1.1}, "bader_charge_e": -0.07, "bader_charges_e": {"Al1": 1.43, "C2": -0.71, "H3": -0.03, "H4": -0.01, "H5": -0.01, "C6": -0.71, "H7": -0.03, "H8": -0.01, "H9": -0.01}, "work_function_eV": {"clean": 4.29, "with_it": 4.46}, "d_band_centre_of_the_bonded_atoms_when_clean_eV": 1.13, "largest_move_of_a_slab_atom_Å": 0.07, "wavenumbers_cm-1": "38 49 68 114 123 130 143 188 201 541 543 561 595 627 724 1150 1159 1386 1387 1394 1402 2900 2905 2962 2964 3007 3007", "structure_Å": "Al1 0.00 0.00 1.60; C2 0.02 1.60 2.80; H3 0.00 2.58 2.31; H4 0.93 1.56 3.44; H5 -0.84 1.54 3.49; C6 -0.02 -1.60 2.80; H7 -0.03 -2.58 2.31; H8 -0.90 -1.54 3.47; H9 0.87 -1.56 3.46; Ti(s) 0.00 0.00 -1.29; Al(s) 2.08 1.39 -0.01; Al(s) -2.08 1.39 -0.01; Al(s) 2.08 -1.39 -0.01; Al(s) -2.08 -1.39 -0.01"}, "doubts": ["Some of these results are doubtful; see the notes after them."], "notes_on_the_results": {"doubts": ["In DFT 5 of its 7 starts didn't stay whole, and the lowest of those became Al(CH3)* + CH3*, so this minimum may be a high and short-lived one, whose energy is no guide to how strongly the face binds it."]}, "run_times": ["a search for a fragment's poses with the learned potential PET-MAD (93 atoms): 303 s on 16 vCPUs (AMD EPYC).", "relaxations with a learned potential, and not DFT (93 atoms): 17 s on one shared H100.", "rev-vdW-DF2 relaxation of a slab, 8 runs (84 to 93 atoms): 24 to 218 s each on 16 vCPUs (AMD EPYC).", "rev-vdW-DF2 single point on a slab, with a search for lower electronic states, 3 runs (84 to 93 atoms): 22 to 711 s each on 16 vCPUs (AMD EPYC).", "r²SCAN+rVV10 single point on a slab, with a search for lower electronic states, 2 runs (84 to 93 atoms): 85 to 125 s each on 16 vCPUs (AMD EPYC).", "optB88-vdW single point on a slab, with a search for lower electronic states, 2 runs (84 to 93 atoms): 35 to 146 s each on 16 vCPUs (AMD EPYC, Intel Xeon).", "RPBE single point on a slab, with a search for lower electronic states, 2 runs (84 to 93 atoms): 26 to 95 s each on 16 vCPUs (AMD EPYC, Intel Xeon).", "rev-vdW-DF2 force constants of an adsorbate by finite differences in the DFT code, 2 runs (93 atoms): 829 to 962 s each on 16 vCPUs (Intel Xeon)."]}